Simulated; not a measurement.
{"formula": "Rh3Zn5", "space_group": "Cmmm", "property": "optical response and colour of a metal", "method": {"name": "r²SCAN", "program": "dft", "known_error": "In our tests on 21 metals, its reflectance near 633 nm missed the measured one by 4 percentage points in the median, but by 19 to 28 in copper, TiN and AuAl₂, and in an earlier test by 38 in VN."}, "notes": ["The spectrum is that of independent particles, without local fields or spin–orbit coupling. The free electrons' damping isn't calculated, but taken as 0.1 eV. The transitions between bands are smeared by 0.1 eV, and their lifetimes, which would smooth peaks and dips, are left out.", "A reflectance is a flat surface's at normal incidence, and the colour is that of its mirror reflection in daylight. They and ε are means over polarisations. The film is free-standing and has that mean ε, and the sunlight is AM1.5G. The sphere is far smaller than the wavelength, and a value for a range is a mean over photon energy.", "The lowest plasmon is taken as the first energy at which ε₁ rises through zero with an ε₂ under 2, or under 5 if that zero is sharp. The strongest peak of energy loss can lie far higher. Over 8 eV ε₁ often grazes zero, so the plasmon can be many eV wide, and another zero could have counted. Its energy hasn't been tested against measurement."], "values": {"unscreened_plasma_energy_of_free_electrons_eV": 4.15, "least_unscreened_plasma_energy_over_polarisations_eV": 3.6, "polarisation_of_plasmon_and_onset": "along c", "lowest_plasmon_eV": 14.15, "interband_onset_eV": null, "reflectance_percent": {"450 nm": 51, "550 nm": 57, "633 nm": 58, "650 nm": 58}, "permittivity_at_633_nm": {"ε1": -3.2, "ε2": 21}, "interband_ε2": {"0.5 eV": 41, "0.75 eV": 37, "1 eV": 40, "1.25 eV": 36, "1.5 eV": 26, "2 eV": 21, "3 eV": 9.1, "5 eV": 10}, "plasmonic_quality_−ε1/ε2_at_633_nm": 0.15, "colour_CIELAB": {"L*": 80, "a*": -2, "b*": 6, "C*": 6}, "sunlight_absorbed_by_an_opaque_piece_percent": 41, "daylight_through_a_10_nm_film_percent": 25, "width_of_hyperbolic_range_eV": 0.0, "absorption_of_a_small_sphere_in_water_um2_per_um3": {"400 to 700 nm": 19, "700 to 1350 nm": 4.9}, "mean_interband_ε2_from_800_to_2500_nm": 36}, "structure": {"cell": {"a": 6.336, "b": 8.146, "c": 4.15}, "sites": [["Rh", "2a", 0, 0, 0], ["Rh", "4j", 0, 0.2715, 0.5], ["Zn", "2b", 0.5, 0, 0], ["Zn", "4e", 0.25, 0.25, 0], ["Zn", "4h", 0.2249, 0, 0.5]], "relaxed_in": "r²SCAN", "starting_structure": "a calculated one from the Alexandria database"}, "ground_state": {"method": "r²SCAN", "program": "dft", "energy_above_hull_meV_per_atom": 3, "magnetic_order": "none"}, "notes_on_the_results": {"notes": ["The free electrons' plasma energy is 4.15 eV (3.9 along a, 3.6 along b and 4.8 along c). The plasmon is given for light polarised along c, where the crystal conducts best. That polarisation's ε₁ first rises through zero at 3.80 eV, but with an ε₂ of 6.2 that is too damped to count as a plasmon. The lowest zero that is sharp, or has little loss, is the plasmon at 14.15 eV.", "Up to 8 eV, the mean ε₂ of the transitions between bands has a local peak of 10 at 5.0 eV. For light polarised along c, the ε₂ of the transitions between bands is already over 1 at 0.3 eV, the lowest energy that is looked at, so no onset is given. A clear window, in which it stays under 1 just above the plasmon, is looked for only where the plasmon lies under 5 eV.", "At 633 nm, depending on the polarisation, it reflects 60% along a, 56% along b and 57% along c, a contrast of 4 points.", "Between 0.5 and 5 eV, a small sphere of it in water absorbs with its most prominent peak at 3.80 eV, where its cross-section for each volume is 41 μm² per μm³ and ε is −0.01 + 6.2i for the polarisation that absorbs most. The sphere's plasmon needs ε₁ near −3.5 and a small ε₂.", "From 2.94 eV to 3.80 eV, ε₁ is negative for one polarisation and positive for another, and that is the widest of several such stretches. But to count as hyperbolic it has to be larger in size than ε₂ in both, and no such range is 0.05 eV wide. Within that stretch it comes nearest at 3.28 eV, where ε is −0.57 + 8.2i along a, 2.1 + 9.0i along b and −2.2 + 8.0i along c."]}, "run_times": {"this_property": ["r²SCAN single point with independent-particle optics (8 atoms, 588 k-points, 49 empty bands, k·p interpolation between the k-points): 32 min on 4 vCPUs (AMD EPYC)."]}}